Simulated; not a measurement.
{"formula": "TiMn2Co5", "space_group": "I4/mmm", "property": "magnetic ground state among collinear orders", "method": {"name": "r²SCAN", "program": "dft", "known_error": "On metals of V to Ni other than oxides and halides in our tests, it told rightly whether a magnet has a net moment or is an antiferromagnet in 82 of 96, made strong magnets' net moments 14% too large on average, and gave moments to 13 of 22 that have no magnetic order. Its competing phases and elements may have used any of our builds. Put on one zero, their energies agreed within 0.13 meV per atom in nine of ten, but about one magnetic run in fifty ended in another state."}, "notes": ["The moments are spins alone, and a site's is that within a sphere whose radius is about 0.4 of its atom's shortest bond.", "A label such as Co1 counts that element's sites, in the structure's order.", "Moments that are too large can reverse the polarisation's sign, as they do in iron.", "r²SCAN puts the magnetic metals Cr, Fe and Co too low in energy beside many of their compounds, so one that has been made can seem unstable, most of all where that element is among its competing phases.", "In our tests r²SCAN made most magnetic metals' net moments too large, a few by over half. A weak moment can be several times too large, and even a large one may not be real."], "caution": "Some of these results are doubtful; see the notes after them.", "structure": {"cell": {"a": 4.075, "c": 11.55}, "sites": [["Ti", "2a", 0, 0, 0], ["Mn", "4e", 0, 0, 0.2528], ["Co", "2b", 0, 0, 0.5], ["Co", "8g", 0, 0.5, 0.1223]], "relaxed_in": "r²SCAN", "starting_structure": "a calculated one from the Alexandria database"}, "values": {"magnetic_order": "ferrimagnetic", "kind_of_order_is_decided_in_this_method": true, "net_moment_μB_per_formula_unit": 13.83, "magnetisation_T": 1.68, "site_moments_μB": {"Ti": -0.63, "Mn": 3.39, "Co1": 2.05, "Co2": 1.63}, "spin_polarisation_at_fermi_level_percent": -5, "list_of_orders": [{"order": "parallel spins on Mn, Co1 and Co2 with Ti opposed", "energy_meV_per_magnetic_atom": 0}, {"order": "spins opposed in half of the Co1–Co2 pairs at 2.48 Å, none of the Co2–Mn pairs at 2.50 Å and none at 2.53 Å", "energy_meV_per_magnetic_atom": 106}, {"order": "spins opposed in none of the Co1–Co2 pairs at 2.48 Å, all of the Co2–Mn pairs at 2.50 Å and none at 2.53 Å", "energy_meV_per_magnetic_atom": 133}, {"order": "spins opposed in all of the Co1–Co2 pairs at 2.48 Å, none of the Co2–Mn pairs at 2.50 Å and all at 2.53 Å (1.3 μB on Co)", "energy_meV_per_magnetic_atom": 320}, {"order": "Co opposed to Mn (spins opposed in none of the Co1–Co2 pairs at 2.48 Å, all of the Co2–Mn pairs at 2.50 Å and all at 2.53 Å)", "energy_meV_per_magnetic_atom": 331}]}, "ground_state": {"method": "r²SCAN", "program": "dft", "energy_above_hull_meV_per_atom": 42}, "notes_on_the_results": {"notes": ["By their coarse meshes of k-points, the list's energies can be several meV off.", "The polarisation is averaged over about 0.1 eV, and is negative since it favours the minority spin.", "This is the lowest state found from 20 collinear starts. The list's distances and energies, per Mn or Co atom, are from rougher runs with fewer k-points, on the structure relaxed from parallel spins. With the two compared states relaxed and with the full k-points, the best other state whose large spins aren't parallel lies 85 meV per Mn or Co atom higher. The list leaves out further states, from +194 up."]}}